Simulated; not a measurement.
{"formula": "Sm2USe5", "space_group": "Pnma", "property": "band gap", "method": {"name": "HSE06, without phonons or spin–orbit coupling", "program": "our DFT code", "known_error": "We have no test on such magnets, and in our tests on four magnetic dioxides of actinides HSE06 missed the measured gap by 0.3 eV on average."}, "notes": ["Real 4f levels can lie within the gap, and absorb light below it.", "HSE06 with spin–orbit coupling isn't set up here for magnets.", "Spin–orbit coupling, which is left out, splits a partly filled f shell, and may change this gap markedly.", "The remaining notes are on the crystal's structure and ground state.", "Sm is calculated as trivalent, with its 4f electrons held in the core, so their moment and levels are left out. Its PAW file is pslibrary's, regenerated with an added f projector that was set by agreement with VASP.", "Sm's empty 4f level may really lie below the conduction band, and narrow the gap.", "A partly filled 5f shell has several states in r²SCAN, and a calculation can end in one that is up to 0.1 eV per atom above the lowest, with another gap and another ranking of the magnetic orders.", "The ground state's moments on uranium are the spins alone, without the orbital moments that spin–orbit coupling brings. The real moments on uranium, and their order, may be quite different, or they may vanish.", "r²SCAN puts the filled 5f levels of uranium too high and the empty ones too low, so the real gap may be much wider than r²SCAN's.", "r²SCAN+rVV10 can choose the wrong magnetic order, or give one to a crystal that really has none."], "caution": "The crystal's structure or ground state is in some doubt; see the notes after the results.", "values": {"band_gap_eV": 1.44, "gap_type": "direct", "valence_top_at": "Γ", "conduction_bottom_at": "Γ", "least_direct_gap_eV": 1.44, "band_gap_with_spin_orbit_eV": null}, "structure": {"cell": {"a": 12.286, "b": 8.355, "c": 7.798}, "sites": [["Sm", "8d", 0.1788, 0.0019, 0.0188], ["U", "4c", 0.4893, 0.25, 0.0783], ["Se", "4c", 0.2165, 0.25, 0.2991], ["Se", "4c", 0.3166, 0.25, 0.8258], ["Se", "4c", 0.5, 0.25, 0.4613], ["Se", "8d", 0.0981, 0.0455, 0.6631]], "relaxed_in": "r²SCAN+rVV10", "starting_structure": "a calculated one from the Materials Project"}, "ground_state": {"method": "r²SCAN+rVV10", "program": "our DFT code", "energy_above_hull_meV_per_atom": 0, "band_gap_eV": 0.28, "magnetic_order_without_4f_moments": "antiferromagnetic", "kind_of_order_is_decided_in_this_method": false}, "notes_on_the_results": {"notes": ["The remaining notes are on the crystal's structure and ground state.", "The magnetic order is undecided, since the lowest states are too close to rank with confidence.", "The gap depends on the order: in r²SCAN+rVV10 and on the same k-points, another state, with a net moment of 2.0 μB per formula unit, has a gap that is 0.09 eV narrower.", "A further run in VASP shows that spin–orbit coupling may open, close or invert a gap in the ground state."]}, "run_times": {"this_property": ["Our DFT code, HSE06 single point with band energies, 2 runs (32 atoms, 8 k-points, bands at 4 k-points, spin-polarised): 22 to 27 min each on 32 vCPUs (AMD EPYC).", "Our DFT code, PBEsol+U single point, 2 runs (32 atoms, 4 k-points, spin-polarised): 49 to 96 s each on 4 vCPUs (AMD EPYC).", "Our DFT code, PBEsol+U search for the lowest filling of the orbitals (32 atoms, 4 k-points, spin-polarised, light settings): 2.6 min on 16 vCPUs (AMD EPYC).", "Together these used 27 vCPU-hours."]}}